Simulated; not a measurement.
{"formula": "Cs2HAsO4·2H2O", "space_group": "P2_1/c", "property": "band gap under pressure", "method": {"name": "r²SCAN, from cells of slightly less and more volume with the shape and atoms relaxed, at 0 K", "program": "dft", "known_error": "In our tests of r²SCAN on nine mostly stiff crystals without moments, the gap's dE/d ln V was on average 1.0 eV from the measured one and its dE/dP 7 meV per GPa, though a soft crystal's error per GPa can be many times that."}, "notes": ["The remaining notes are on the crystal's structure and ground state.", "The gap in r²SCAN is typically 20 to 30% too narrow, by our tests."], "structure": {"cell": {"a": 7.787, "b": 14.315, "c": 8.196, "beta": 118.1}, "sites": [["Cs", "4e", 0.2409, 0.2322, 0.2448], ["Cs", "4e", 0.2491, 0.5803, 0.7528], ["H", "4e", 0.1481, 0.0791, 0.454], ["H", "4e", 0.1829, 0.0264, 0.8792], ["H", "4e", 0.2758, 0.7359, 0.4866], ["H", "4e", 0.3212, 0.0287, 0.6223], ["H", "4e", 0.3544, 0.0772, 0.0488], ["As", "4e", 0.2463, 0.6405, 0.2398], ["O", "4e", 0.0744, 0.5763, 0.2558], ["O", "4e", 0.1481, 0.7174, 0.0647], ["O", "4e", 0.2167, 0.0831, 0.9562], ["O", "4e", 0.2856, 0.0861, 0.5472], ["O", "4e", 0.3672, 0.7058, 0.4452], ["O", "4e", 0.4247, 0.5768, 0.2355]], "relaxed_in": "r²SCAN", "starting_structure": "a measured one from the Crystallography Open Database"}, "values": {"gap_slope_with_pressure_meV_per_GPa": 150, "gap_slope_with_log_volume_eV": -3.7, "least_direct_gap_slope_with_log_volume_eV": -3.85, "hydrostatic_bulk_modulus_GPa": 24.7}, "ground_state": {"method": "r²SCAN", "program": "dft", "energy_above_hull_meV_per_atom": 0, "band_gap_eV": 4.93, "magnetic_order": "none"}, "notes_on_the_results": {"notes": ["With 2% less and more volume (steps of 0.02 in ln V), and the shape and atoms relaxed, the pressure changes by +0.52 and −0.47 GPa, which is a bulk modulus of 24.7 GPa. Each 1% of volume changes a by 0.55%, b by 0.11% and c by 0.57%, and the angles too.", "The r²SCAN gap changes by +74 meV when squeezed and by −74 meV when stretched, so dE/d ln V is −3.70 eV and dE/dP is 149.7 meV per GPa.", "The least direct gap changes by +77 meV when squeezed and by −77 meV when stretched, so its dE/d ln V is −3.85 eV and its dE/dP is 156.0 meV per GPa."]}, "run_times": {"this_property": ["r²SCAN relaxation in a fixed cell, 9 runs (56 atoms, 60 k-points): from 42 s to 2.5 min (both of those: 5 steps) on 16 vCPUs, summing to 13 min.", "r²SCAN single point with band energies, 3 runs (56 atoms, bands at 48 k-points): from 30 s (18 k-points) to 38 s (20 k-points) on 16 vCPUs, summing to 1.8 min.", "Together these used 3.8 vCPU-hours."]}}